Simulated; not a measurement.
{"material": "amorphous Hf₇₇Ta₁₇Al₆ oxide", "nominal_atomic_percent": {"Al": 1.96, "Hf": 25.2, "O": 67.27, "Ta": 5.56}, "how_its_cells_were_made": "The learned potential PET-MAD-S 1.6 cooled 6 melts of about 102 atoms (starting temperature 4200 to 4500 K) at 93 to 99 K/ps, with its pressure corrected to DFT's, to 45% of their starting temperature, and then to 300 K in a few ps. VASP, in r²SCAN+rVV10 without spin, then relaxed each glass's atoms and volume at 0 K. Springs kept the hot anions from pairing. So fast a quench leaves more disorder than a real glass has, and the composition may really crystallise or unmix.", "cells": 6, "density": {"method": "The volume that VASP's r²SCAN+rVV10 gave after the learned potential's quench.", "known_error": "It was 4% from the measured density (root mean square) in 45 oxide glasses and dense films.", "g_per_cm3": 8.98}, "thermal_conductivity": {"method": "Calculated by the harmonic theory of Allen and Feldman, in r²SCAN+rVV10 without spin, by our plane-wave PAW DFT code. That relaxed each cell's atoms again at its volume, to 0.003 eV/Å, and found its force constants by perturbation theory, at 500 eV and Γ. They were interpolated to 4×4×4 wavevectors, with the long-ranged forces of the Born charges. A mode's diffusivity sums its couplings to the others by the heat flux, and we gave that sum's delta function a Gaussian's standard deviation of 1.1 to 1.2 meV, which is four spacings of the lower half of the modes. The modes have Bose–Einstein statistics, and the structure is frozen at every temperature. Anharmonicity, the long free paths of sound waves, any electrons' heat and a film's interfaces are left out.", "known_error": "It usually reads low, and it failed its check on films. For about 55 bulk oxide glasses at room temperature, it gave a median 0.8 of the measured value, and 0.65 to 1.1 for eight in ten. About a quarter of those were measured as diffusivities, which we multiplied by our own heat capacities. For 19 oxide and nitride films the median was 0.8 too, but that range was 0.5 to 1.6, and it predicted the changes between one laboratory's films no better than assuming none. In–Zn and In–Ga–Zn oxides read 0.45 to 0.75, and no oxide of Hf or Zr could be checked. Other temperatures are nearly unchecked, and the cold values can be much lower still, as Si₃N₄'s was at 100 K.", "numerical_tests": "In tests on three to fourteen oxide cells each, other k-points, a higher cutoff or HSE06 moved the value at 300 K by under 2%. Twice the atoms moved Al₂O₃'s by 2%, and SiO₂'s by −1 ± 8%. VASP's force constants, with our own sum, agreed within 3% in two cells.", "cautions": ["Some of these results are doubtful; see the notes after them."], "at_300_k_w_per_m_k": 0.825, "its_standard_error_over_the_cells": 0.02, "by_cell_at_300_k_w_per_m_k": {"1": 0.823, "2": 0.865, "3": 0.772, "4": 0.899, "5": 0.821, "6": 0.769}, "thermal_diffusivity_at_300_k_mm2_per_s": 0.327, "by_temperature_w_per_m_k": {"100 K": 0.396, "150 K": 0.549, "200 K": 0.669, "250 K": 0.759, "300 K": 0.825, "400 K": 0.908, "500 K": 0.956, "600 K": 0.984}, "notes_on_the_results": {"cautions": ["In cell 2, some interpolated modes away from Γ are imaginary, and are left out."]}}, "minimum_thermal_conductivity": {"method": "Cahill and Pohl's formula, for comparison, with the speeds of sound from Voigt's averages of VASP's r²SCAN+rVV10 elastic constants. For those a learned potential proposed how the ions follow a strain.", "known_error": "For about 75 oxides and nitrides, the value at 300 K was a median 1.0 times the measured one, and 0.7 to 1.6 for eight in ten. Such cells' Young's moduli average about a fifth under the measured ones, so the speeds are probably a tenth low.", "longitudinal_and_transverse_speeds_km_per_s": [4.55, 2.41], "at_300_k_w_per_m_k": 0.89, "at_high_temperature_w_per_m_k": 0.98}, "thermodynamics": {"method": "Our harmonic sums over the same r²SCAN+rVV10 modes of our DFT code, at constant volume.", "known_error": "They weren't checked against measurements. They leave out anharmonicity, expansion, the glass transition and the configurational entropy.", "heat_capacity_j_per_g_k": {"100 K": 0.117, "150 K": 0.174, "200 K": 0.22, "250 K": 0.255, "300 K": 0.28, "400 K": 0.314, "500 K": 0.333, "600 K": 0.345}, "vibrational_entropy_at_300_k_j_per_k_and_mole_of_atoms": 19.9, "zero_point_energy_mev_per_atom": 69.8}, "vibrations": {"method": "Our sums over the same harmonic r²SCAN+rVV10 modes and Allen–Feldman diffusivities of our DFT code, with the cells pooled. A participation ratio is 1 where all atoms share a mode's energy equally.", "known_error": "They weren't checked against measurements. In four cells of various glasses, VASP's wavenumbers agreed within about 5 cm⁻¹ (root mean square). So small a cell describes the lowest band poorly, and overstates a localised mode's participation ratio.", "columns": ["per cent of the modes", "their mean diffusivity in mm²/s", "per cent of the conductivity at 300 K", "their mean participation ratio at Γ", "per cent of the infrared intensity at Γ, by the Born charges of every cell"], "by_wavenumber_per_cm": {"0 to 50": [2.0, 0.757, 6.1, 0.17, 0.2], "50 to 100": [7.9, 0.454, 14.6, 0.23, 0.6], "100 to 150": [9.9, 0.378, 15.0, 0.26, 1.5], "150 to 200": [8.7, 0.315, 10.6, 0.31, 3.1], "200 to 250": [7.8, 0.232, 6.7, 0.34, 5.1], "250 to 300": [6.8, 0.264, 6.3, 0.35, 9.7], "300 to 350": [6.6, 0.3, 6.7, 0.36, 13.6], "350 to 400": [6.7, 0.309, 6.5, 0.34, 12.6], "400 to 450": [6.8, 0.31, 6.2, 0.35, 11.0], "450 to 500": [6.7, 0.302, 5.5, 0.32, 10.2], "500 to 550": [6.3, 0.276, 4.3, 0.3, 7.9], "550 to 600": [5.6, 0.284, 3.6, 0.29, 7.1], "600 to 650": [4.4, 0.308, 2.8, 0.28, 4.4], "650 to 700": [3.6, 0.318, 2.1, 0.26, 3.8], "700 to 750": [3.4, 0.293, 1.6, 0.23, 3.1], "750 to 800": [3.0, 0.239, 1.0, 0.2, 2.2], "800 to 850": [2.0, 0.136, 0.3, 0.12, 1.7], "850 to 900": [1.0, 0.085, 0.1, 0.05, 1.2], "900 to 950": [0.7, 0.069, 0.0, 0.04, 0.7], "950 to 1000": [0.2, 0.064, 0.0, 0.04, 0.3]}}, "dielectric_response": {"method": "Perturbation theory in r²SCAN+rVV10 by our DFT code, on a shifted 2×2×2 mesh, with the ions' part from the harmonic modes at Γ. One soft mode can dominate that part in a cell, so these are medians over every cell.", "known_error": "These weren't themselves checked against measurements. In 356 oxide cells both constants were a median 2% above those of a method in VASP, whose static constant erred by about 25% against measured oxides. That one was 1.6 to 1.8 times too high for five of nine films with much La or Zr, and only 0.4 to 0.6 of the four highest measured constants, those of Nb₂O₅, SrTa₂O₆, LaLuO₃ and a bismuth borate.", "electronic_dielectric_constant": 4.3, "static_dielectric_constant": 19.6, "mean_born_charges_e": {"Al": 3.12, "Hf": 5.0, "O": -2.45, "Ta": 5.78}}, "run_times": ["r²SCAN+rVV10 relaxation, perturbation theory with a field and Allen–Feldman sums in our DFT code, 6 runs (98 to 104 atoms): 734 to 989 s each on 16 vCPUs (AMD EPYC)."]}